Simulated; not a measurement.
{"formula": "VMnAl", "space_group": "I4mm", "property": "relaxed structure and formation energy", "method": {"name": "r²SCAN", "program": "dft", "known_error": "On magnetic metals in our tests, it missed measured formation enthalpies by 0.08 eV per atom and volumes by 2% on average. Its competing phases and elements may have used any of our builds. Put on one zero, their energies agreed within 0.13 meV per atom in nine of ten, but about one magnetic run in fifty ended in another state."}, "notes": ["A learned potential took the relaxation's first steps, and DFT finished it. No distortion of lower symmetry was looked for, except any that an order of spins or orbitals brings, so the crystal may be unstable against one.", "In our tests the cohesive energies of 22 transition metals missed by 0.4 eV per atom on average, and a compound carries its elements' errors in proportion.", "The states at the Fermi level are averaged over about 0.1 eV.", "The formation energy is relative to bcc V, antiferromagnetic δ-Mn (lower in r²SCAN than its usual form) and fcc Al.", "Our list of phases has no other structure of this formula, so none was compared.", "r²SCAN can give a metal moments that are too large, or that the real one lacks, and can choose the wrong order.", "r²SCAN's large moments on V made several metals' volumes over 5% too large in our tests."], "caution": "Some of these results are doubtful; see the notes after them.", "structure": {"cell": {"a": 3.086, "c": 8.77}, "sites": [["V", "2a", 0, 0, 0], ["Mn", "2a", 0, 0, 0.3529], ["Al", "2a", 0, 0, 0.6787]], "relaxed_in": "r²SCAN", "before_relaxation": {"source": "a calculated one from the Open Quantum Materials Database", "space_group": "I4mm", "cell": {"a": 2.956, "c": 8.734}, "sites": [["V", "2a", 0, 0, 0], ["Mn", "2a", 0, 0, 0.3688], ["Al", "2a", 0, 0, 0.6913]]}}, "values": {"formation_energy_eV_per_atom": -0.326, "energy_above_hull_meV_per_atom": 31, "cohesive_energy_eV_per_atom": 4.16, "band_gap_eV": 0.0, "states_at_fermi_level_per_eV_per_atom": 0.31, "unenhanced_sommerfeld_coefficient_mJ_per_K2_per_mol_of_atoms": 0.73, "density_g_per_cm3": 5.28, "volume_Å3_per_atom": 13.92, "magnetic_order": "antiferromagnetic", "kind_of_order_is_decided_in_this_method": true, "net_moment_μB_per_formula_unit": 0.0, "dimensions_of_bonding": 3, "is_polar": true, "nearest_neighbours_Å": {"V–Mn": 2.54, "Mn–Al": 2.66}, "neighbours": {"V": "5 Mn (4 at 2.54 and 1 at 3.09 Å), 5 Al (4 at 2.69 and 1 at 2.82 Å) and 4 V at 3.09 Å", "Mn": "5 V (4 at 2.54 and 1 at 3.09 Å), 5 Al (4 at 2.66 and 1 at 2.86 Å) and 4 Mn at 3.09 Å", "Al": "5 Mn (4 at 2.66 and 1 at 2.86 Å), 5 V (4 at 2.69 and 1 at 2.82 Å) and 4 Al at 3.09 Å"}, "lowest_mixture_of_other_formulas": [{"formula": "Mn2VAl", "space_group": "Fm-3m", "share_of_atoms": 0.667, "formation_energy_eV_per_atom": -0.359, "structure_is_from": "the Materials Project"}, {"formula": "VAl", "space_group": "P2_1/m", "share_of_atoms": 0.333, "formation_energy_eV_per_atom": -0.351, "structure_is_from": "OQMD"}], "energy_above_that_mixture_meV_per_atom": 31}, "notes_on_the_results": {"notes": ["The hull is built from a list of measured and predicted phases of these elements, in the same method. Most of those were relaxed by a learned potential and then loosely by DFT, which in a few left the potential's cell as it was. Where a further search of such a phase's structure and magnetic order ended lower and lowers the hull, that result counts.", "The relaxed crystal is itself among the listed phases, one from OQMD.", "Against the structure on which the magnetic orders were first compared, the lowest one's relaxation strains the crystal by up to 3.5%."]}, "run_times": {"relaxation_and_ground_state": ["The learned potential PET-OMat, first guess at the structure, which DFT may not use (3 atoms): 9 s on 4 vCPUs (Intel Xeon).", "r²SCAN single point (3 atoms, 243 k-points, spin-polarised): 10 s on 4 vCPUs (AMD EPYC).", "r²SCAN relaxation, 2 runs (3 atoms, spin-polarised): 16 s (864 k-points, 4 steps) and 20 s (972 k-points, 7 steps) on 4 vCPUs (AMD EPYC).", "r²SCAN relaxation, 3 runs (spin-polarised): from 11 s (6 atoms, 432 k-points, 7 steps) to 16 s (3 atoms, 5,400 k-points, 4 steps) on 16 vCPUs (AMD EPYC), summing to 40 s.", "r²SCAN single point, 10 runs (spin-polarised): from 8 s (3 atoms, 972 k-points, light settings) to 23 s (6 atoms, 576 k-points, light settings) on 4 vCPUs (AMD EPYC), summing to 2.1 min.", "r²SCAN single point, 2 runs (12 atoms, 288 k-points, spin-polarised, light settings): 16 to 18 s each on 16 vCPUs (AMD EPYC).", "r²SCAN single point with band energies (6 atoms, 968 k-points, bands at 247 k-points, spin-polarised): 12 s on 16 vCPUs (AMD EPYC).", "Together these used 35 vCPU-minutes."]}}